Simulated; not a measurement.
{"formula": "ZnAl2O4", "space_group": "Fd-3m", "property": "a first look at the mean thermal expansion and, from orthorhombic up, each axis's", "method": {"name": "quasi-harmonic phonons in a learned potential, starting from the crystal as relaxed in r²SCAN", "program": "the learned potential PET-OMat", "settings": {"potential": "PET-OMat"}, "run_in": "PET-OMat", "by_quantity": ["bulk modulus: PET-OMat, Reuss's bound at 300 K, on a structure that the potential relaxed and DFT didn't", "Grüneisen parameter, linear thermal expansion: PET-OMat, quasi-harmonic to first order, on a structure that the potential relaxed and DFT didn't, at 300 K", "heat capacity: PET-OMat, quasi-harmonic to first order, at constant pressure, on a structure that the potential relaxed and DFT didn't, at 300 K", "mean linear thermal expansion: PET-OMat, quasi-harmonic to first order, on a structure that the potential relaxed and DFT didn't"], "in_general": "The potential, not DFT, relaxes the crystal, whose phonons are calculated with it pulled and pushed. Grüneisen's relation gives the expansion, at the volume of 0 K. A potential's phonons can change erratically with strain. Which axis expands most is often wrong. The potential gives the forces and stresses. Our own scripts relax the crystal and take its compliance and force constants by finite differences, phonopy interpolates those, and the scripts sum over the modes.", "caveats": ["This first-order formula was chosen here over the full quasi-harmonic one because it matched measured expansions better, and this crystal may have been among those compared."]}, "notes": ["Thermal expansion, quasi-harmonic to first order, in the learned potential PET-OMat, which learned PBE. The potential itself relaxed the crystal, to 9.77 Å³ per atom, and every value here is for that structure, which DFT didn't relax. The phonons are on a dense mesh, with the crystal pulled and pushed a little. It leaves out electrons, spins, defects, melting and other changes of phase, and any anharmonicity beyond the modes' shift with strain."], "structure": {"origin_choice": 2, "cell": {"a": 8.079}, "sites": [["Zn", "8a", 0.125, 0.125, 0.125], ["Al", "16d", 0.5, 0.5, 0.5], ["O", "32e", 0.2641, 0.2641, 0.2641]], "relaxed_in": "r²SCAN", "starting_structure": "a measured one from the Crystallography Open Database"}, "values": {"mean_linear_thermal_expansion_at_300_K_by_a_learned_potential_in_10⁻⁶/K": 6.4, "mean_linear_thermal_expansion_from_300_to_1000_K_by_a_learned_potential_in_10⁻⁶/K": 8.4, "mean_Grüneisen_parameter_at_300_K_by_a_learned_potential": 1.19, "thermal_pressure_coefficient_at_300_K_by_a_learned_potential_in_MPa/K": 3.51, "Reuss_bulk_modulus_at_300_K_by_a_learned_potential_in_GPa": "181.8 (and 189.0 at 0 K without vibrations)", "heat_capacity_at_constant_pressure_at_300_K_by_a_learned_potential_in_J/(K·mol_of_atoms)": 17.7, "thermal_expansion_along_a_at_300_K_by_a_learned_potential_in_10⁻⁶/K": 6.4, "thermal_expansion_along_b_at_300_K_by_a_learned_potential_in_10⁻⁶/K": 6.4, "thermal_expansion_along_c_at_300_K_by_a_learned_potential_in_10⁻⁶/K": 6.4}, "notes_on_the_results": {"notes": ["At 300 K the mean linear coefficient is 6.4 × 10⁻⁶/K. The mean coefficient is 1.2 at 100 K, 4.3 at 200 K, 7.5 at 400 K, 8.1 at 500 K, 8.7 at 700 K, 9.1 at 1000 K and 9.2 at 1300 K, and averages 8.4 from 300 to 1000 K. The modes and the stiffness are kept as at 0 K, so a real crystal's coefficient usually rises further when hot.", "At 300 K the coefficient is the mean Grüneisen parameter, 1.19, times the heat capacity, 2.96 J/(K cm³), over three times the bulk modulus, 183.4 GPa by Reuss's bound, all at the volume that zero-point motion gives at 0 K. The first two multiply to the thermal pressure coefficient, by which the pressure rises at fixed volume: 3.51 MPa/K.", "The lowest third of the modes, at 228 cm⁻¹ on average and with 41% of their kinetic energy on Zn, have a Grüneisen parameter of 0.82, and add 1.9 × 10⁻⁶/K to the mean coefficient. For the middle third (434 cm⁻¹, 65% on O) those are 1.55 and 2.8, and for the highest (616 cm⁻¹, 81% on O) 1.33 and 1.7.", "Zero-point motion changes the static crystal's volume by +0.92%, and warming to 300 K by a further +0.26%. That takes the bulk modulus from the static crystal's 189.0 GPa to 181.8. The heat capacity at 300 K is 17.6 J/(K·mol of atoms) at constant volume, and 17.7 at constant pressure."]}, "run_times": {"this_calculation": ["The learned potential PET-OMat, relaxation (14 atoms): 9 s on 4 vCPUs (Intel Xeon).", "The learned potential PET-OMat, relaxation, and quasi-harmonic phonons in supercells (14-atom unit cell): 66 s on 4 vCPUs (Intel Xeon).", "Together these used 5.0 vCPU-minutes."]}}